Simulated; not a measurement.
{"formula": "Hf2ZrNiPd3As4", "space_group": "Pm", "property": "Bader charges", "method": {"name": "r²SCAN, with Bader's analysis of the density", "program": "our DFT code", "known_error": "In our tests on over 100 crystals, our DFT code's and VASP's mean charges of an element differed by 0.01 e in the median, and by about 0.3 e at most, in perchlorates, where our DFT code's match a calculation with all the electrons."}, "notes": ["Sites are numbered by element in the order of the structure's list, and are given only where an element's atoms differ by 0.05 e or more.", "A Bader charge is not an oxidation state: in a salt it's usually smaller, and in an alloy it also counts how the atoms share the space.", "Our own script averages the atoms' charges, and gives any maximum of the density on a bond between two like atoms of a non-metal or metalloid to those atoms.", "Electrons between the atoms, as in an electride, count as an atom's unless the density has a maximum there.", "The values leave out spin–orbit coupling."], "values": {"mean_charges_e": {"Hf": 1.74, "Zr": 1.62, "Ni": -0.16, "Pd": -0.46, "As": -0.89}, "charges_of_unlike_sites_e": {"Hf1": 1.7, "Hf2": 1.78, "Pd1": -0.44, "Pd2": -0.39, "Pd3": -0.54, "As1": -0.6, "As2": -0.9, "As3": -1.05, "As4": -1.01}, "mean_basin_volumes_Å3": {"Hf": 13.8, "Zr": 13.7, "Ni": 13.5, "Pd": 18.3, "As": 20.9}}, "structure": {"cell": {"a": 6.55, "b": 3.86, "c": 7.644, "beta": 91.83}, "sites": [["Hf", "1a", 0, 0, 0], ["Hf", "1b", 0.4323, 0.5, 0.4998], ["Zr", "1a", 0.5042, 0, 0.8748], ["Ni", "1b", 0.8147, 0.5, 0.7482], ["Pd", "1a", 0.1094, 0, 0.62], ["Pd", "1a", 0.6031, 0, 0.2586], ["Pd", "1b", 0.3276, 0.5, 0.1291], ["As", "1a", 0.1881, 0, 0.3087], ["As", "1a", 0.7204, 0, 0.5763], ["As", "1b", 0.2048, 0.5, 0.8113], ["As", "1b", 0.7312, 0.5, 0.0588]], "relaxed_in": "r²SCAN", "starting_structure": "a calculated one from the Open Quantum Materials Database"}, "ground_state": {"method": "r²SCAN", "program": "our DFT code", "energy_above_hull_meV_per_atom": 20, "magnetic_order": "none"}, "run_times": {"this_property": ["Our DFT code, r²SCAN single point with Bader charges (11 atoms, 480 k-points): 23 s on 16 vCPUs (AMD EPYC)."]}}